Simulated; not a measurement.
{"material": "amorphous Co₇₁Ta₁₈P₁₁", "nominal_atomic_percent": {"Co": 71.0, "P": 11.0, "Ta": 18.0}, "how_its_cells_were_made": "The learned potential PET-OMat-S 1.0 cooled 4 melts of about 100 atoms (starting temperature 2000 to 2400 K) at 22 to 27 K/ps, with its pressure corrected to DFT's, to 45% of their starting temperature, and then to 300 K in a few ps. VASP, in r²SCAN at one k-point, with collinear spin from a ferromagnetic start, then relaxed each glass's atoms and volume at 0 K. So fast a quench leaves more disorder than a real glass has, and the composition may really crystallise or unmix.", "cell": "Number 4 of 4. One cell's values scatter about the glass's.", "atoms_in_the_cell": {"Co": 71, "P": 11, "Ta": 18}, "structure": {"method": "A learned potential's quench, relaxed in r²SCAN by VASP.", "cubic_cell_side_angstrom": 10.635, "positions_angstrom": {"Co": [[1.31, 10.3, 9.02], [2.79, 8.46, 8.14], [0.29, 4.48, 9.39], [8.35, 9.9, 3.44], [8.28, 4.54, 3.97], [6.23, 3.58, 9.77], [2.39, 6.44, 9.77], [0.91, 1.05, 2.55], [5.47, 1.42, 0.14], [7.72, 10.06, 0.88], [9.14, 6.05, 8.37], [9.78, 2.44, 8.66], [10.31, 3.41, 2.99], [10.53, 1.03, 0.02], [3.36, 8.61, 5.44], [4.6, 7.48, 1.67], [2.46, 3.18, 2.32], [10.44, 6.69, 10.35], [0.98, 8.97, 6.51], [9.92, 0.88, 4.33], [2.32, 3.89, 10.55], [7.26, 0.71, 5.17], [5.67, 5.68, 0.53], [5.57, 7.07, 6.56], [0.58, 3.5, 7.19], [9.37, 3.42, 0.45], [9.81, 7.17, 5.96], [4.93, 7.43, 8.96], [3.14, 5.56, 1.28], [6.64, 5.79, 8.69], [8.18, 7.38, 4.29], [3.4, 6.42, 7.41], [2.45, 4.36, 8.34], [7.69, 7.79, 7.39], [6.63, 8.62, 2.55], [6.28, 5.68, 4.72], [0.63, 5.02, 1.27], [4.83, 9.38, 7.24], [6.77, 0.94, 2.45], [6.74, 8.82, 5.29], [3.68, 0.41, 8.94], [1.54, 6.95, 5.32], [4.29, 5.15, 9.5], [1.09, 2.64, 4.79], [5.21, 7.62, 4.02], [3.92, 5.92, 5.16], [4.36, 0.81, 5.31], [6.52, 7.93, 0.17], [10.11, 8.42, 8.18], [1.38, 9.84, 0.99], [9.95, 9.2, 10.49], [3.65, 3.29, 4.65], [4.01, 2.74, 9.17], [0.35, 0.94, 6.87], [10.29, 6.34, 3.44], [2.74, 10.43, 6.94], [2.22, 4.67, 6.07], [7.98, 9.63, 9.08], [1.61, 0.13, 4.94], [5.56, 10.2, 3.9], [7.33, 3.27, 7.57], [9.03, 1.44, 1.87], [6.91, 6.2, 2.45], [8.24, 0.99, 7.51], [4.65, 1.86, 2.63], [10.47, 4.9, 5.38], [1.56, 2.11, 9.05], [5.76, 10.02, 9.52], [4.47, 3.49, 0.77], [5.21, 10.08, 1.36], [8.06, 5.66, 0.11]], "P": [[6.92, 9.96, 7.18], [9.84, 0.13, 8.7], [2.8, 1.51, 3.73], [9.06, 5.13, 1.98], [0.73, 2.75, 0.99], [8.2, 2.23, 3.7], [9.96, 10.12, 1.85], [3.1, 7.27, 3.51], [8.47, 4.14, 9.19], [8.45, 7.62, 9.69], [1.18, 8.26, 9.78]], "Ta": [[7.89, 5.38, 6.37], [4.75, 4.78, 2.96], [5.61, 1.43, 7.61], [0.87, 6.32, 7.7], [4.98, 4.38, 7.11], [9.18, 2.72, 5.94], [9.19, 9.69, 6.0], [7.0, 3.43, 1.7], [3.57, 8.99, 10.52], [7.84, 1.54, 10.02], [3.16, 9.74, 2.88], [8.96, 7.72, 1.73], [2.79, 2.25, 6.82], [6.11, 3.0, 4.87], [1.81, 5.09, 3.64], [0.32, 8.84, 3.87], [2.86, 1.19, 0.56], [1.49, 7.42, 1.61]]}}, "density": {"method": "The volume that VASP's r²SCAN gave after the learned potential's quench.", "known_error": "Against 31 measured amorphous metals it was 3% high on average, and its root-mean-square error in a change was 9%.", "g_per_cm3": 10.7}}